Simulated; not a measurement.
{"formula": "CuC2N8·H2O", "space_group": "C2/c", "property": "refractive index and optical absorption", "method": {"name": "r²SCAN by independent particles, moved to HSE06's gap, without excitons, local fields, phonons or spin–orbit coupling", "program": "dft", "known_error": "We have no test on magnets, and in our tests on 54 other crystals with direct gaps over 1.2 eV, it missed the refractive index measured below the gap by 3% on average."}, "notes": ["The onsets share the error of HSE06's gap. In our tests on nine magnetic oxides of copper, HSE06's gap was always wider than the measured one, by 1.4 eV on average.", "Coordinates of k are in the reciprocal axes of the conventional cell.", "The remaining notes are on the crystal's structure and ground state.", "r²SCAN can choose the wrong magnetic order, or give one to a crystal that really has none."], "caution": "Some of these results are doubtful; see the notes after them.", "structure": {"cell": {"a": 11.21, "b": 7.67, "c": 8.682, "beta": 128.86}, "sites": [["Cu", "4c", 0.25, 0.25, 0], ["C", "8f", 0.0575, 0.068, 0.2359], ["O", "4e", 0, 0.6, 0.25], ["N", "8f", 0.0565, 0.1827, 0.1207], ["N", "8f", 0.1789, 0.0397, 0.8227], ["N", "8f", 0.1802, 0.1411, 0.1393], ["N", "8f", 0.2458, 0.4902, 0.7413], ["H", "8f", 0.0351, 0.4764, 0.6965]], "relaxed_in": "r²SCAN", "starting_structure": "a measured one from the Crystallography Open Database"}, "values": {"refractive_index_at_long_wavelengths": 1.74, "electronic_permittivity": 3.03, "refractive_index_at_589_nm": 1.77, "refractive_index_at_589_nm_by_polarisation": {"at 56° from c": 1.65, "along b": 1.75, "at 17° from a": 1.89}, "birefringence_at_long_wavelengths": 0.231, "birefringence_at_589_nm": 0.243, "abbe_number": 41, "onset_of_direct_absorption_at_1_per_μm_eV": 4.41, "onset_above_band_gap_eV": 0.03, "onset_of_direct_absorption_at_10_per_μm_eV": 4.48, "direct_absorption_at_589_nm_per_μm": 0, "efficiency_of_an_ideal_solar_cell_0.5_μm_thick_by_direct_absorption_percent": 0.0}, "ground_state": {"method": "r²SCAN", "program": "dft", "energy_above_hull_meV_per_atom": 340, "magnetic_order": "antiferromagnetic"}, "notes_on_the_results": {"notes": ["Every transition is moved up by 2.53 eV, which makes the least direct gap 4.40 eV, as in HSE06. That is also its band gap, to within 0.02 eV.", "The transition across r²SCAN's least direct gap, at the zone-boundary point k = (0.5, 0.5, −0.5), is forbidden or nearly so: its Kane energy 2|p|²/m is under 0.01 eV. No transition at that point up to 3.0 eV higher has a mean Kane energy of 1 eV. But absorption is strong just above that gap, so the transition across the least direct gap doesn't describe the edge.", "Some polarisation reaches 1 per μm at 4.40 eV, but from 4.74 to 5.21 eV none does, and only at 5.64 eV do they all. The first polarisation lies along c and the last along b, 90° apart. In between, the strongest absorption falls back to 0.00 per μm, at 4.88 eV.", "Up to 11 eV, the mean ε₂, smoothed, has peaks of 1.1 at 4.6 eV, 0.81 at 6.3 eV and 5.9 at 8.8 eV.", "The shift exceeds the gap that it corrects, so the strength of the absorption near the edge is uncertain. Where that absorption is strong, the index is uncertain too, even at long wavelengths. In a magnet one shift for all transitions is crude, and those within an ion's own shell, which colour many such crystals, are missing. Local fields, which are strong in a molecule or a molecular ion, would lower the index most along its bonds, and can halve the birefringence, though they hardly changed a carbonate's.", "A weaker band lies below the main absorption, and the onset at 1 per μm may be either's.", "The remaining notes are on the crystal's structure and ground state.", "Without a U, the gap in r²SCAN of a compound with moments on an open d shell can be several times too narrow."]}, "run_times": {"this_property": ["HSE06 single point with band energies (28 atoms, 3×3×3 k-mesh, bands at 6 k-points, spin-polarised): 54 s on 16 vCPUs (AMD EPYC).", "r²SCAN single point with independent-particle optics, 2 runs (28 atoms, 150 k-points, spin-polarised): 62 s (1 k-point for the optics, 38 empty bands) and 16 min (70 empty bands) on 16 vCPUs (AMD EPYC).", "Together these used 4.6 vCPU-hours."]}}